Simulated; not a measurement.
{"material": "amorphous In₆₀Mg₂₉Ga₁₁ oxide", "family": "amorphous oxide semiconductors", "design": {"base": "In", "second": "Mg", "second_percent": 29, "third": "Ga", "third_percent": 11, "fourth": null, "fourth_percent": 0}, "nominal_atomic_percent": {"Ga": 4.67, "In": 25.48, "Mg": 12.31, "O": 57.54}, "method": "One cell of this glass, which learned potentials quenched from the melt and DFT then relaxed. One cell's values scatter about the glass's. Springs kept the hot anions from pairing. So fast a quench leaves more disorder than a real glass has, and the composition may really crystallise or unmix. VASP then calculated the cells in r²SCAN+rVV10 at one k-point, without spin. A cell counts as relaxed if no force is over 0.15 eV/Å. A learned potential proposes how the ions follow a strain or a field, and directions in which it slides are pinned. That can leave one cell's modulus a fifth too high. The moduli are Voigt's averages, an upper bound. Neighbours are counted within 1.32 times the cation's usual distance to its three nearest anions, and their means are over the cations. The mean bond length averages each kind of bond's median. The formation energy is from the elements' crystals and molecules, whose runs had their own cutoff and k-meshes, with no correction. The electrons' responses are plain r²SCAN's. The spectrum is of independent electrons on a finer mesh, with the empty bands raised by HSE06's shift. Tauc's line is fitted where α is 30,000 to 200,000 per cm, and no gap is given where it ends well below the cells' lowest transitions. The index is at 633 nm, from ε∞ in a finite field, with that spectrum's dispersion.", "check_against_measurements": {"summary": "Against measurements on dense films and bulk glasses of oxides and oxynitrides, this method's mean error, and its root-mean-square error in a change, were: density 1% low and 5% (45 cases); Young's modulus 18% low and 21% (29 cases); index 1% high and 3% (34 cases); dielectric constant κ 3% low and 37% (76 cases); Tauc gap 13% low and 23% (31 cases, and 1 with no value). Over amorphous materials of all sorts, they were 1% high and 2% for 50 bond lengths, and 1% high and 13% for 53 coordination numbers. No formation energy or thermal conductivity was compared.", "properties": {"density": {"bar": "met", "least_change_taken_as_resolved": "12%"}, "Young's modulus": {"bar": "missed, with an error in a change of 21% (23% among films), against a bar of 11% and 64% for predicting no change", "least_change_taken_as_resolved": "26%"}, "refractive index": {"bar": "missed, with an error in a change of 4.1% among films, against a bar of 3.5% and 19% for predicting no change", "least_change_taken_as_resolved": "7%"}, "dielectric constant κ": {"bar": "missed, with an error in a change of 37% (45% among films), against a bar of 15% and 90% for predicting no change", "least_change_taken_as_resolved": "57%"}, "mean bond length": {"bar": "missed, with an error in a change of 2.7% among films, against a bar of 2% and 22% for predicting no change", "least_change_taken_as_resolved": "4%"}, "mean coordination number": {"bar": "missed, with an error in a change of 13% (15% among films), against a bar of 10% and 69% for predicting no change", "least_change_taken_as_resolved": "17%"}}}, "atoms_in_the_cell": {"Ga": 4, "In": 26, "Mg": 12, "O": 57}, "density_g_per_cm3": 5.91, "youngs_modulus_gpa": 106.91, "mean_coordination": 5.262, "mean_bond_length_angstrom": 2.102, "formation_energy_ev_per_atom": -2.059, "bulk_modulus_gpa": 96.604, "shear_modulus_gpa": 40.633, "failures": [], "structure_from_the_learned_potential": {"cubic_cell_side_angstrom": 10.806, "positions_angstrom": {"Ga": [[8.382, 7.778, 9.689], [0.814, 9.668, 8.446], [0.423, 1.31, 10.346], [3.076, 1.48, 2.648]], "In": [[8.698, 10.381, 10.704], [10.209, 8.279, 2.553], [1.451, 6.043, 7.623], [1.372, 8.687, 5.205], [2.388, 3.997, 0.002], [0.393, 7.144, 10.521], [8.518, 5.515, 1.805], [1.825, 5.951, 2.466], [7.573, 10.373, 3.151], [6.815, 4.731, 9.737], [7.069, 7.379, 4.331], [3.702, 1.025, 8.558], [10.6, 2.153, 7.196], [4.008, 8.908, 3.284], [4.026, 6.865, 10.121], [6.106, 4.426, 5.671], [8.107, 2.125, 4.936], [5.129, 4.625, 2.546], [8.873, 9.63, 6.591], [10.006, 5.301, 4.655], [7.705, 1.983, 8.241], [2.85, 9.658, 0.368], [4.002, 9.028, 6.942], [6.399, 6.982, 7.421], [5.545, 1.56, 0.157], [0.165, 2.75, 3.867]], "Mg": [[5.353, 1.238, 6.018], [9.274, 5.374, 7.545], [3.545, 6.331, 5.441], [2.644, 0.797, 5.791], [6.108, 7.706, 1.207], [6.088, 9.706, 9.073], [3.888, 4.008, 8.07], [10.157, 4.2, 10.128], [8.569, 2.471, 1.744], [5.651, 1.821, 3.215], [10.783, 0.306, 2.226], [2.853, 3.484, 5.279]], "O": [[1.85, 8.459, 9.549], [5.26, 7.524, 5.667], [1.213, 2.086, 5.657], [9.266, 3.432, 8.351], [6.242, 2.829, 9.467], [9.912, 8.923, 9.596], [1.323, 1.838, 2.431], [9.654, 3.423, 5.599], [0.711, 5.145, 0.759], [2.712, 7.33, 3.884], [6.636, 3.451, 3.735], [6.707, 2.613, 6.482], [4.371, 4.781, 4.521], [7.606, 8.687, 7.92], [6.527, 0.697, 4.535], [9.19, 7.054, 0.549], [7.64, 5.892, 5.831], [2.403, 10.491, 7.604], [1.248, 4.631, 4.028], [10.695, 5.806, 8.986], [9.686, 1.359, 0.546], [3.603, 10.606, 2.16], [2.853, 5.444, 9.276], [3.799, 2.255, 6.865], [2.473, 7.596, 6.64], [4.098, 8.103, 1.002], [9.116, 9.841, 1.853], [3.449, 5.156, 1.442], [0.459, 9.674, 3.669], [0.858, 2.969, 9.812], [3.238, 9.845, 5.075], [8.857, 0.922, 6.681], [5.784, 6.043, 0.065], [4.459, 2.546, 1.783], [5.584, 5.037, 7.722], [7.11, 8.769, 10.637], [9.329, 1.34, 3.398], [6.929, 1.192, 1.731], [4.479, 10.71, 10.168], [3.679, 2.727, 9.758], [4.922, 8.047, 8.611], [2.774, 4.852, 6.635], [10.568, 6.254, 6.34], [1.15, 7.778, 1.557], [6.607, 6.161, 2.586], [5.239, 10.679, 7.423], [7.287, 0.435, 9.518], [1.125, 10.735, 0.49], [0.047, 0.595, 8.671], [0.069, 9.213, 6.797], [8.35, 4.057, 0.333], [9.17, 6.768, 3.437], [7.955, 6.204, 8.772], [9.445, 4.005, 2.918], [8.271, 9.064, 4.712], [6.092, 8.797, 2.941], [3.783, 1.815, 4.33]]}}, "structure_relaxed_by_dft": {"cubic_cell_side_angstrom": 10.787, "positions_angstrom": {"Ga": [[8.379, 7.776, 9.663], [0.792, 9.634, 8.432], [0.428, 1.311, 10.323], [3.063, 1.475, 2.642]], "In": [[8.682, 10.389, 10.678], [10.205, 8.26, 2.462], [1.465, 6.025, 7.614], [1.348, 8.644, 5.179], [2.378, 3.966, 0.013], [0.415, 7.101, 10.482], [8.498, 5.52, 1.813], [1.823, 5.942, 2.464], [7.564, 10.362, 3.148], [6.823, 4.72, 9.713], [7.064, 7.385, 4.325], [3.683, 0.998, 8.551], [10.582, 2.171, 7.209], [4.011, 8.895, 3.294], [4.028, 6.839, 10.108], [6.096, 4.427, 5.647], [8.099, 2.129, 4.938], [5.129, 4.632, 2.513], [8.855, 9.633, 6.587], [9.962, 5.317, 4.656], [7.659, 1.975, 8.223], [2.828, 9.603, 0.386], [3.987, 9.0, 6.93], [6.402, 6.973, 7.404], [5.518, 1.546, 0.157], [0.169, 2.77, 3.868]], "Mg": [[5.332, 1.23, 6.004], [9.267, 5.354, 7.527], [3.534, 6.309, 5.424], [2.618, 0.787, 5.789], [6.099, 7.701, 1.208], [6.067, 9.676, 9.067], [3.899, 3.982, 8.071], [10.128, 4.174, 10.115], [8.543, 2.481, 1.75], [5.643, 1.829, 3.206], [10.759, 0.318, 2.23], [2.86, 3.471, 5.272]], "O": [[1.866, 8.416, 9.514], [5.255, 7.511, 5.649], [1.204, 2.091, 5.652], [9.215, 3.432, 8.361], [6.21, 2.829, 9.458], [9.92, 8.913, 9.575], [1.313, 1.87, 2.402], [9.632, 3.441, 5.618], [0.698, 5.112, 0.77], [2.706, 7.314, 3.874], [6.642, 3.456, 3.71], [6.676, 2.615, 6.465], [4.364, 4.774, 4.491], [7.596, 8.676, 7.914], [6.512, 0.705, 4.526], [9.205, 7.059, 0.566], [7.651, 5.882, 5.809], [2.384, 10.463, 7.597], [1.248, 4.643, 4.038], [10.678, 5.767, 8.965], [9.668, 1.39, 0.542], [3.586, 10.578, 2.153], [2.849, 5.414, 9.274], [3.785, 2.24, 6.862], [2.47, 7.573, 6.623], [4.101, 8.069, 1.02], [9.103, 9.847, 1.84], [3.435, 5.144, 1.432], [0.452, 9.639, 3.633], [0.862, 2.966, 9.734], [3.219, 9.824, 5.067], [8.843, 0.94, 6.675], [5.783, 6.008, 0.09], [4.448, 2.548, 1.782], [5.587, 5.031, 7.707], [7.104, 8.753, 10.625], [9.323, 1.349, 3.397], [6.916, 1.189, 1.724], [4.462, 10.658, 10.159], [3.663, 2.684, 9.767], [4.921, 8.017, 8.596], [2.793, 4.831, 6.63], [10.566, 6.259, 6.332], [1.203, 7.776, 1.511], [6.598, 6.172, 2.594], [5.233, 10.648, 7.413], [7.25, 0.432, 9.503], [1.123, 10.714, 0.498], [0.022, 0.588, 8.653], [0.064, 9.192, 6.767], [8.332, 4.057, 0.346], [9.166, 6.793, 3.43], [7.956, 6.195, 8.757], [9.423, 4.016, 2.93], [8.235, 9.071, 4.721], [6.087, 8.797, 2.929], [3.775, 1.807, 4.331]]}}, "run_times": ["melt and quench on the learned potential PET-MAD-S 1.6 (with VASP's single points, to correct its pressure), 6 runs (99 to 101 atoms): 2,098 to 4,823 s each on 16 vCPUs (AMD EPYC, Intel Xeon).", "r²SCAN+rVV10 relaxation in VASP, 6 runs (99 to 101 atoms): 2,378 to 9,893 s each on 16 vCPUs (AMD EPYC, Intel Xeon).", "r²SCAN response to a field in VASP, 4 runs (99 to 101 atoms): 1,477 to 2,911 s each on 16 vCPUs (AMD EPYC).", "r²SCAN+rVV10 force constants in VASP, 4 runs (99 to 101 atoms): 1,298 to 3,538 s each on 16 vCPUs (AMD EPYC, Intel Xeon).", "r²SCAN+rVV10 elastic constants in VASP, 6 runs (99 to 101 atoms): 2,681 to 10,919 s each on 16 vCPUs (AMD EPYC).", "HSE06 levels in VASP, 4 runs (99 to 101 atoms): 218 to 476 s each on 16 vCPUs (AMD EPYC).", "r²SCAN optical spectrum in VASP, 4 runs (99 to 101 atoms): 1,532 to 5,495 s each on 16 vCPUs (AMD EPYC)."]}